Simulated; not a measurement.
{"material": "amorphous Sb₂₀Te₄₃Se₃₇", "nominal_atomic_percent": {"Sb": 20.0, "Se": 37.0, "Te": 43.0}, "how_its_cells_were_made": "A learned potential (a NEP) cooled 6 melts of about 100 atoms (starting temperature 1200 K) at 0.7 K/ps, under 0.3 GPa, and another, PET-MAD, annealed them. VASP, in r²SCAN+rVV10 without spin, then relaxed each glass's atoms and volume at 0 K. The melts were cooled under a load, which was chosen to bring six trial glasses near their measured densities. So fast a quench leaves more disorder than a real glass has, and the composition may really crystallise or unmix.", "cell": "Number 1 of 6. One cell's values scatter about the glass's.", "atoms_in_the_cell": {"Sb": 20, "Se": 37, "Te": 43}, "structure": {"method": "A learned potential's quench, last relaxed in r²SCAN+rVV10 by our DFT code.", "cubic_cell_side_angstrom": 14.907, "positions_angstrom": {"Sb": [[14.73, 2.67, 11.3], [3.14, 11.73, 14.59], [6.76, 7.67, 4.36], [8.69, 5.26, 9.45], [12.47, 3.51, 4.42], [1.26, 3.42, 3.45], [4.56, 8.65, 7.71], [3.89, 2.54, 13.94], [7.91, 5.17, 13.54], [5.84, 8.26, 11.29], [7.99, 11.08, 13.36], [10.45, 2.57, 11.35], [8.78, 3.79, 4.72], [4.48, 14.75, 10.71], [12.77, 4.09, 8.38], [0.41, 0.56, 0.18], [5.69, 7.99, 0.46], [1.07, 5.45, 0.34], [6.84, 11.76, 9.55], [4.07, 10.49, 3.16]], "Se": [[10.52, 3.89, 2.69], [5.57, 11.12, 11.75], [9.44, 6.08, 5.74], [14.56, 4.96, 10.15], [5.42, 10.75, 0.43], [3.52, 0.91, 8.5], [10.29, 10.61, 14.89], [12.42, 1.82, 9.72], [6.32, 9.86, 5.63], [14.79, 12.96, 14.51], [8.66, 2.69, 9.33], [6.91, 8.55, 8.93], [14.56, 2.71, 6.99], [12.55, 7.88, 10.06], [3.64, 7.55, 13.76], [4.62, 12.96, 6.55], [14.45, 3.67, 1.51], [5.27, 2.16, 11.71], [8.72, 7.11, 1.33], [1.91, 10.76, 1.73], [6.88, 14.4, 9.73], [12.85, 0.43, 2.09], [6.98, 4.65, 2.91], [2.63, 0.27, 13.61], [7.93, 8.49, 12.84], [4.38, 7.82, 2.87], [10.63, 5.17, 11.19], [0.42, 9.85, 8.04], [3.13, 4.33, 2.0], [11.01, 2.6, 6.36], [5.58, 5.24, 14.64], [2.37, 10.13, 5.21], [1.55, 0.3, 2.56], [8.14, 9.09, 2.56], [9.46, 11.94, 11.28], [6.67, 5.43, 11.21], [3.12, 7.55, 9.75]], "Te": [[11.41, 8.65, 13.82], [1.05, 13.0, 10.88], [0.08, 7.7, 2.42], [10.45, 9.29, 6.93], [10.25, 1.56, 0.62], [4.06, 11.73, 8.75], [12.21, 6.15, 5.37], [13.92, 12.74, 5.06], [12.85, 12.84, 2.42], [5.01, 1.92, 5.57], [10.37, 12.13, 3.78], [14.33, 9.68, 10.44], [12.4, 11.9, 8.93], [2.32, 12.67, 5.47], [8.83, 14.29, 12.24], [4.53, 6.03, 6.17], [10.88, 14.02, 14.21], [1.36, 7.49, 7.89], [7.95, 2.26, 14.02], [10.51, 13.65, 7.73], [0.37, 6.05, 4.65], [3.16, 3.29, 9.43], [10.2, 8.86, 9.76], [2.27, 9.6, 12.88], [8.49, 0.38, 3.52], [14.56, 13.68, 8.62], [11.19, 9.46, 3.64], [5.54, 14.6, 0.27], [7.66, 14.72, 6.03], [1.87, 4.05, 7.1], [11.21, 6.51, 0.81], [8.77, 11.47, 6.49], [12.26, 14.89, 5.91], [5.74, 2.45, 2.94], [13.6, 13.69, 12.38], [1.98, 4.3, 12.75], [7.32, 13.25, 1.89], [14.26, 9.15, 13.91], [13.59, 5.99, 13.58], [12.86, 3.2, 13.39], [3.93, 14.16, 2.58], [6.29, 4.0, 6.87], [13.97, 9.7, 4.13]]}}, "density": {"method": "The volume that VASP's r²SCAN+rVV10 gave after the learned potential's quench.", "known_error": "It was about 4% under the measured density in 32 chalcogenide glasses and films.", "g_per_cm3": 5.44}, "thermal_conductivity": {"method": "Calculated by the harmonic theory of Allen and Feldman, in r²SCAN+rVV10 without spin, by our plane-wave PAW DFT code. That relaxed the cell's atoms again at its volume, to 0.003 eV/Å, and found its force constants by perturbation theory, at 300 eV and Γ. They were interpolated to 4×4×4 wavevectors, with the long-ranged forces of the Born charges. A mode's diffusivity sums its couplings to the others by the heat flux, and we gave that sum's delta function a Gaussian's standard deviation of 0.28 meV, which is four spacings of the lower half of the modes. The modes have Bose–Einstein statistics, and the structure is frozen at every temperature. Anharmonicity, the long free paths of sound waves, any electrons' heat and a film's interfaces are left out.", "known_error": "It usually reads low, and it failed its check on changes. For about 35 chalcogenide glasses and films at room temperature, it gave a median of about 0.75 of the measured value, and 0.6 to 1.15 for eight in ten. Most bulk selenides read about 0.7, as did Ge₂Sb₂Te₅, the best-measured film, while one laboratory's films and two Te-rich glasses mostly read high. It followed the changes among bulk Ge–Ga–Se glasses, but among like tellurides it did worse than assuming none. Other temperatures are unchecked, and many such glasses soften or crystallise below 600 K.", "at_300_k_w_per_m_k": 0.149, "along_x_y_and_z_at_300_k_w_per_m_k": [0.16, 0.141, 0.145], "by_temperature_w_per_m_k": {"100 K": 0.139, "150 K": 0.145, "200 K": 0.147, "250 K": 0.148, "300 K": 0.149, "400 K": 0.149, "500 K": 0.15, "600 K": 0.15}}, "dielectric_response": {"method": "Perturbation theory in r²SCAN+rVV10 by our DFT code, on one shifted k-point, with the ions' part from the harmonic modes at Γ. One soft mode can dominate that part in a cell.", "known_error": "These weren't checked against measurements, and defect levels in a quenched cell's gap can inflate them. In 99 chalcogenide cells the electronic constant was a median 6% above that of a method in VASP, and the static one 9%. In this cell, the program warned that the k-points may be too few for this response.", "electronic_dielectric_constant": 16.8, "static_dielectric_constant": 45.4, "mean_born_charges_e": {"Sb": 3.64, "Se": -2.21, "Te": 0.21}}, "run_times": ["r²SCAN+rVV10 relaxation, perturbation theory with a field and Allen–Feldman sums in our DFT code (100 atoms): 3,053 s on 16 vCPUs (AMD EPYC)."]}